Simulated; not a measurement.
{"formula": "Cs2NbSeS2", "space_group": "C2/m", "property": "spin–orbit splittings at the band edges", "method": {"name": "r²SCAN with spin–orbit coupling", "program": "dft", "known_error": "In our tests on 11 semiconductors with no atom heavier than tellurium, r²SCAN's split-off energies were typically 5% under the measured ones (in Carrier and Wei, arXiv:cond-mat/0403409), while its gaps are usually too narrow, and its spin splittings have had only one test against measurement (Sakano et al., arXiv:1205.3005)."}, "notes": ["The bands, and so the gap, were made self-consistent with spin–orbit coupling, with no atom moved.", "The crystal has an inversion, which with time reversal keeps every level twofold, so no band's spins are split.", "Coordinates of k are in the reciprocal axes of the conventional cell.", "The remaining notes are on the crystal's structure and ground state.", "The gap in r²SCAN+rVV10 is typically 20 to 30% too narrow, by our tests."], "values": {"r²SCAN_gap_without_the_coupling_eV": 1.13, "r²SCAN_gap_with_the_coupling_eV": 1.13, "valence_top_at": "zone-boundary point k = (0.5, 0.5, −0.5)", "conduction_bottom_at": "Γ", "valence_spin_splitting_meV": 0, "valence_spin_splitting_coefficient_α_eV_Å": 0, "conduction_spin_splitting_meV": 0, "conduction_spin_splitting_coefficient_α_eV_Å": 0}, "structure": {"cell": {"a": 14.161, "b": 7.38, "c": 10.25, "beta": 126.03}, "sites": [["Cs", "4i", 0.0755, 0, 0.3536], ["Cs", "4i", 0.2825, 0, 0.1734], ["Nb", "4i", 0.3941, 0, 0.8351], ["Se", "4i", 0.3963, 0, 0.6019], ["S", "4g", 0, 0.2458, 0], ["S", "4i", 0.2124, 0, 0.7774]], "relaxed_in": "r²SCAN+rVV10", "starting_structure": "a calculated one from the Open Quantum Materials Database"}, "ground_state": {"method": "r²SCAN+rVV10", "program": "dft", "energy_above_hull_meV_per_atom": 32, "magnetic_order": "none"}, "notes_on_the_results": {"notes": ["Without the coupling, neither edge is a threefold level that lies clear of the other bands, so no split-off energy is given."]}, "run_times": {"this_property": ["r²SCAN single point, 2 runs (12 atoms): 14 s (3×3×3 k-mesh) and 33 s (100 k-points) on 4 vCPUs (Intel Xeon).", "r²SCAN single point with band energies (12 atoms, 3×3×3 k-mesh, bands at 66 k-points): 23 s on 16 vCPUs (Intel Xeon).", "r²SCAN single point with band energies, 2 runs (12 atoms, 3×3×3 k-mesh): 20 s (bands at 15 k-points) and 28 s (bands at 35 k-points) on 4 vCPUs (Intel Xeon).", "r²SCAN+SOC single point with band energies (12 atoms, 3×3×3 k-mesh, with a search for the band edges over many further k-points): 31 s on 16 vCPUs (Intel Xeon).", "Together these used 21 vCPU-minutes."]}}